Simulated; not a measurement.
{"formula": "C15H10Cl2O", "space_group": "P-1", "property": "effective masses", "method": {"name": "r²SCAN+rVV10 without spin–orbit coupling or phonons, as the bare bands' conductivity masses, averaged over each edge's carriers at 300 K", "program": "The DFT code and BoltzTraP2 26.3.1"}, "notes": ["A carrier's mass is the harmonic mean over directions.", "The distance to the next band is the least at one k-point, among the states within 0.1 eV of the edge.", "Coordinates of k are in the reciprocal axes of the conventional cell.", "The remaining notes are on the crystal's structure and ground state.", "In a crystal of molecules, the gap in r²SCAN+rVV10 was typically 35 to 45% narrower than by G₀W₀ in our tests."], "values": {"electron_mass_mₑ": 4.9, "electron_masses_by_direction_mₑ": {"at 13° from b": 2.0, "at 16° from a": 13, "at 12° from the normal to the ab plane": 33}, "electron_density_of_states_mass_mₑ": 5.4, "effective_density_of_conduction_states_at_300_K_per_cm3": 3.2e+20, "conduction_bottom_at": "zone-boundary point k = (0.5, −0.5, 0.5)", "distance_to_the_next_conduction_band_eV": 0.41, "hole_mass_mₑ": 4.3, "hole_masses_by_direction_mₑ": {"at 15° from [1−1−1]": 1.6, "at 27° from [110]": 14, "at 28° from the normal to the bc plane": 39}, "hole_density_of_states_mass_mₑ": 8.2, "effective_density_of_valence_states_at_300_K_per_cm3": 5.9e+20, "valence_top_at": "zone-boundary point k = (0.5, −0.5, 0)", "distance_to_the_next_valence_band_eV": 0.02}, "structure": {"cell": {"a": 5.83, "b": 7.149, "c": 14.552, "alpha": 102, "beta": 95.1, "gamma": 93.11}, "sites": [["C", "2i", -0.0008, 0.206, 0.4623], ["C", "2i", 0.0163, 0.0714, 0.2918], ["C", "2i", 0.0684, 0.6373, 0.3773], ["C", "2i", 0.0838, 0.0309, 0.7951], ["C", "2i", 0.1025, 0.519, 0.2084], ["C", "2i", 0.114, 0.903, 0.6309], ["C", "2i", 0.152, 0.7069, 0.4679], ["C", "2i", 0.1977, 0.5436, 0.3025], ["C", "2i", 0.2217, 0.4368, 0.1338], ["C", "2i", 0.3099, 0.1116, 0.8071], ["C", "2i", 0.3416, 0.9827, 0.642], ["C", "2i", 0.4161, 0.477, 0.3202], ["C", "2i", 0.4365, 0.0878, 0.7297], ["C", "2i", 0.4381, 0.3744, 0.1539], ["C", "2i", 0.465, 0.6089, 0.7535], ["H", "2i", 0.0666, 0.4318, 0.8063], ["H", "2i", 0.1118, 0.3432, 0.6426], ["H", "2i", 0.1476, 0.4189, 0.0614], ["H", "2i", 0.1921, 0.134, 0.3009], ["H", "2i", 0.3332, 0.7016, 0.491], ["H", "2i", 0.2988, 0.664, 0.7401], ["H", "2i", 0.3849, 0.1904, 0.8759], ["H", "2i", 0.3884, 0.8485, 0.2614], ["H", "2i", 0.445, 0.9654, 0.583], ["H", "2i", 0.4928, 0.4909, 0.3922], ["O", "2i", 0.2112, 0.222, 0.4779], ["Cl", "2i", 0.0729, 0.9393, 0.1074], ["Cl", "2i", 0.4094, 0.7295, 0.9381]], "relaxed_in": "r²SCAN+rVV10", "starting_structure": "a measured one from the Crystallography Open Database"}, "ground_state": {"method": "r²SCAN+rVV10", "program": "dft", "energy_above_hull_meV_per_atom": 218, "magnetic_order": "none"}, "notes_on_the_results": {"on_the_method": {"known_error": "We have no test on crystals of molecules or on bands as narrow as its electrons' and holes', whose masses depend strongly on the functional, and whose real carriers often hop as small polarons."}}, "run_times": {"this_property": ["r²SCAN+rVV10 single point with band energies, 7 runs (56 atoms, 24 k-points): from 10 s (bands at 1 k-point) to 63 s (bands at 268 k-points) on 16 vCPUs, summing to 3.3 min.", "BoltzTraP2, band interpolation and Boltzmann transport (56 atoms, 7 bands, 585 irreducible k-points): 28 s on 4 vCPUs (AMD EPYC).", "Together these used 55 vCPU-minutes."]}}